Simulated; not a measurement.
{"formula": "CuGaS2", "space_group": "I-42d", "property": "the gap's shift by zero-point motion and by warming, and its slope", "method": {"name": "the gap with temperature, starting from the crystal as relaxed in r²SCAN", "program": "VASP 6.6.1; our DFT code; the learned potential PET-OMAD; the learned potential PET-MAD", "settings": {"functional": "r2SCAN"}, "run_in": "r²SCAN", "by_quantity": ["band gap: r²SCAN's gap plus its shift to 300 K, by r²SCAN's harmonic phonons, and in part a learned potential's expansion of a structure that it relaxed and DFT didn't", "slope of the gap with temperature, zero-point shift of the gap: r²SCAN's harmonic phonons, and in part a learned potential's expansion of a structure that it relaxed and DFT didn't"], "in_general": "Second-order perturbation theory (Allen, Heine and Cardona, non-adiabatic) shifts the ground state's band edges by PBEsol's or r²SCAN's harmonic phonons, corrected for long polar waves. Thermal expansion comes from a learned potential, which relaxes the crystal itself, and its effect from the ground state's method. Anharmonicity, spin–orbit coupling and excitons are omitted. PBE's zero-point shifts mostly lie within 25% of measured ones (Miglio and others, 2020), and slopes are usually too gentle. A run that names no functional takes r²SCAN where the tool allows that for the crystal, and otherwise PBEsol. In our tests on 15 crystals, r²SCAN's zero-point shifts were 40% over measured ones at the median. PBEsol's shifts are ABINIT's or Quantum ESPRESSO 7.5's, with our own pseudopotentials. r²SCAN's are VASP's, from displaced supercells. Our scripts join the sums and work out α, the expansion, supercells' force constants and, outside ABINIT, the longest waves."}, "caution": "Some of these results are doubtful; see the notes after them.", "structure": {"cell": {"a": 5.319, "c": 10.513}, "sites": [["Cu", "4a", 0, 0, 0], ["Ga", "4b", 0, 0, 0.5], ["S", "8d", 0.2501, 0.25, 0.125]], "relaxed_in": "r²SCAN", "starting_structure": "a measured one from the Crystallography Open Database"}, "values": {"zero-point_shift_of_the_gap_with_r²SCAN's_phonons_in_meV": -97, "shift_of_the_gap_at_300_K_from_the_static_crystal's_with_r²SCAN's_phonons_in_meV": -149, "change_of_the_gap_with_temperature_near_300_K_with_r²SCAN's_phonons_in_meV/K": -0.322, "change_of_the_gap_with_temperature_near_300_K_at_a_fixed_lattice_with_r²SCAN's_phonons_in_meV/K": -0.177, "zero-point_shift_of_the_gap_at_a_fixed_lattice_with_r²SCAN's_phonons_in_meV": -61, "shift_of_the_gap_at_300_K_at_a_fixed_lattice_with_r²SCAN's_phonons_in_meV": -89, "band_gap_at_300_K_with_r²SCAN's_phonons_in_eV": 1.1, "Fröhlich_coupling_α_of_the_more_strongly_coupled_carrier_with_r²SCAN's_phonons": 0.5}, "notes_on_the_results": {"notes": ["The gap with temperature, by the non-adiabatic theory of Allen, Heine and Cardona in VASP, with r²SCAN's electrons and harmonic phonons in the ground state's own cell. Between the ground state's band edges this calculation has a gap of 1.25 eV.", "At a fixed lattice, zero-point motion moves the valence edge (at Γ) by +19 meV and the conduction edge (at Γ) by −42, and so the gap by −61. At 300 K these are +12, −77 and −89 meV.", "For comparison, the long-range field of polar phonons alone would bind a hole by 20 meV (α = 0.49, with ⟨√m⟩² = 0.72 electron masses), and an electron by 10 meV (α = 0.25, with ⟨√m⟩² = 0.18 electron masses). That is Fröhlich's αħω, with ε∞ = 7.4, ε₀ = 9.8 and a mean polar phonon of 41 meV. The Born charges and ε∞ are by perturbation theory in our DFT code, with r²SCAN.", "The phonons' mean energy is 27 meV. The atoms' root mean square displacements along one axis at 0 and 300 K are, in pm: S 4.8 and 8.6; Cu 5.2 and 11.6; Ga 4.2 and 8.8.", "The thermal expansion is by the quasi-harmonic approximation to first order, in the learned potential PET-OMAD, on a structure that the potential relaxed and DFT didn't. Put on the ground state's own cell, it changes the volume by +0.63% at 0 K and +1.05% at 300 K, by which temperature it has changed a by +0.21% and c by +0.62%. In r²SCAN that moves the gap by −36 and −59 meV, with a slope of −0.144 meV/K near 300 K. A second learned potential, PET-MAD, gives its own expansion, likewise of a structure that it relaxed, by which the gap in r²SCAN moves by −32 and −56 meV, with a slope of −0.138 meV/K. Such potentials' expansions are typically 10 to 20% off measurement, and they often err on which axis expands more.", "In all, the gap lies −97 meV from the static crystal's at 0 K, and −149 meV at 300 K. Near 300 K it changes by −0.322 meV/K: −0.177 by vibrations and −0.144 by expansion. With r²SCAN's static gap of 1.25 eV, that leaves 1.10 eV at 300 K.", "The phonons were calculated in one supercell, of 64 atoms and with one wave vector for its electrons, and interpolated to a mesh of 16×16×16, with a correction for longer polar waves. Halving that mesh moves the shifts at 0 and 300 K by 7 and 3 meV, and the slope by 0.02 meV/K. The interpolation has the atoms' dipoles but not their quadrupoles, which overstates the piezoelectric coupling to sound, and can steepen the gap's fall by a few hundredths of a meV/K."], "on_the_method": {"caveats": ["A second learned potential, PET-MAD, gives its own expansion, likewise of a structure that it relaxed, by which the gap in r²SCAN moves by −32 and −56 meV, with a slope of −0.138 meV/K. Such potentials' expansions are typically 10 to 20% off measurement, and they often err on which axis expands more."]}}, "run_times": {"this_calculation": ["Our DFT code, r²SCAN single point, 8 runs (8 atoms): from 6 s to 8 s (both of those: 245 k-points) on 4 vCPUs (AMD EPYC), summing to 53 s.", "Our DFT code, r²SCAN DFPT permittivity and Born charges with their ground state (8 atoms, 147 k-points, 960-point k-mesh for the field's response in a reduced basis): 4.2 min on 16 vCPUs (Intel Xeon).", "The learned potential PET-OMAD, relaxation, and quasi-harmonic phonons in supercells (8-atom unit cell): 2.2 min on 4 vCPUs (AMD EPYC).", "Our DFT code, r²SCAN single point with band energies, 7 runs (8 atoms, 75 k-points, bands at 40 k-points): 7 to 8 s each on 4 vCPUs (AMD EPYC), summing to 54 s.", "The learned potential PET-MAD, relaxation, and quasi-harmonic phonons in supercells (8-atom unit cell): 3.6 min on 4 vCPUs (AMD EPYC)."]}}